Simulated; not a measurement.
{"formula": "BaZn2Si2O7", "space_group": "Cmcm", "property": "elastic stiffness", "method": {"name": "r²SCAN, from the stresses under strains of about 1% with the atoms relaxed, at 0 K", "program": "dft", "known_error": "In our tests of r²SCAN on semiconductors and insulators without moments, the bulk modulus was typically 6% from the measured one (167 crystals), and the shear modulus 4%, mostly too high (57)."}, "notes": ["The constants are the independent ones, in Voigt's notation, with x along a and y in the plane of a and b.", "The first three moduli are a polycrystal's, as Hill's means of Reuss's and Voigt's bounds, and they give the sound speeds and the Debye temperature. The hydrostatic bulk modulus is a single crystal's, in the limit of zero pressure. The minimum conductivity is Cahill's estimate of what vibrations alone would carry in the same solid fully disordered, at high temperature, and isn't the crystal's.", "An elastically stable crystal can still have unstable vibrations.", "The remaining notes are on the crystal's structure and ground state.", "The gap in r²SCAN is typically 20 to 30% too narrow, by our tests."], "structure": {"cell": {"a": 12.962, "b": 7.843, "c": 6.621}, "sites": [["Ba", "4c", 0, 0.2331, 0.25], ["Zn", "8e", 0.2747, 0, 0], ["Si", "8g", 0.1188, 0.796, 0.25], ["O", "4c", 0, 0.8807, 0.25], ["O", "8g", 0.1928, 0.9662, 0.25], ["O", "16h", 0.1318, 0.3104, 0.5444]], "relaxed_in": "r²SCAN", "starting_structure": "a calculated one from the Materials Project"}, "values": {"bulk_modulus_GPa": 97.0, "shear_modulus_GPa": 29.8, "young_modulus_GPa": 81.1, "poisson_ratio": 0.36, "elastically_stable": true, "elastic_constants_GPa": {"C11": 181, "C12": 81.3, "C13": 93.6, "C22": 92.2, "C23": 83.2, "C33": 142, "C44": 29.0, "C55": 53.8, "C66": 28.1}, "density_g_per_cm3": 4.31, "hydrostatic_bulk_modulus_GPa": 90.4, "bulk_modulus_bounds_GPa": [90.4, 104], "shear_modulus_bounds_GPa": [26.9, 32.7], "universal_anisotropy_index": 1.2, "bulk_over_shear_modulus": 3.25, "young_moduli_along_x_y_z_GPa": [104, 37.6, 63.0], "linear_compressibilities_along_x_y_z_per_TPa": [0.86, 9.01, 1.2], "longitudinal_sound_speed_km_per_s": 5.64, "transverse_sound_speed_km_per_s": 2.63, "mean_sound_speed_km_per_s": 2.96, "debye_temperature_K": 366, "minimum_lattice_thermal_conductivity_W_per_m_K": 1.0}, "ground_state": {"method": "r²SCAN", "program": "dft", "energy_above_hull_meV_per_atom": 0, "magnetic_order": "none"}, "run_times": {"this_property": ["r²SCAN relaxation in a fixed cell for the elastic constants, 7 runs (24 atoms, 72 k-points): from 7 s (2 steps) to 40 s (5 steps) on 16 vCPUs, summing to 2.5 min."]}}